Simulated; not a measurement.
{"formula": "HfTi2Ni4Sb4", "space_group": "I-42m", "property": "Seebeck coefficient against doping and temperature", "of": {"carriers": "electrons"}, "method": {"name": "Boltzmann equation at a constant relaxation time, on HSE06's bands with spin–orbit coupling, as our own script fitted them to its levels and r²SCAN's", "program": "The DFT code and BoltzTraP2 26.3.1", "known_error": "In our tests on 16 doped crystals with gaps under 1 eV in r²SCAN, it missed 66 measured coefficients by 20 μV/K in the median, and nine in ten by under 70."}, "notes": ["BoltzTraP2 interpolated the bands from 336 k-points that symmetry leaves distinct, and misses further points near the edges by about 1 meV.", "In an intermetallic compound of a transition metal, HSE06 can make the gap far too wide.", "Each mass is that of one parabolic band with as many electrons and the same conductivity or Seebeck coefficient. Those are of the electrons alone, and count the undoped crystal's own among them.", "The values without an axis are for grains of all orientations side by side.", "While one sign of carrier conducts, the coefficient depends on how the relaxation time changes with energy, and not on its length. The second set of values has scattering in proportion to the density of states, which in doped crystals missed measurements by more, nearly always falling short, and sometimes had the wrong sign.", "Doping only moves the Fermi level in the static crystal's bands, which is crude at 10²¹ per cm³. Phonon drag and polarons are left out, and whether the crystal can be so doped or so heated isn't calculated."], "caution": "Some of these results are doubtful; see the notes after them.", "values": {"net_doping_per_cm3": [1e+18, 1e+19, 1e+20, 1e+21], "seebeck_coefficient_microvolt_per_K": {"300 K": [-545, -349, -172, -54], "600 K": [-646, -452, -260, -101], "900 K": [-220, -482, -314, -138]}, "seebeck_coefficient_with_scattering_by_density_of_states_microvolt_per_K": {"300 K": [-472, -278, -119, -30], "600 K": [-582, -386, -201, -60], "900 K": [-420, -434, -251, -85]}, "seebeck_coefficient_by_axis_microvolt_per_K": {"a": {"300 K": [-561, -366, -189, -63], "600 K": [-666, -474, -281, -115], "900 K": [-87, -490, -336, -155]}, "c": {"300 K": [-537, -341, -163, -46], "600 K": [-634, -438, -246, -87], "900 K": [-363, -475, -295, -120]}}, "conductivity_over_relaxation_time_1e18_per_ohm_m_s": {"300 K": [0.031, 0.31, 3.1, 31], "600 K": [0.031, 0.31, 3.1, 31], "900 K": [0.093, 0.32, 3.0, 30]}, "conductivity_over_relaxation_time_by_axis_1e18_per_ohm_m_s": {"a": {"300 K": [0.016, 0.16, 1.7, 22], "600 K": [0.018, 0.18, 1.9, 22], "900 K": [0.072, 0.21, 2.0, 22]}, "c": {"300 K": [0.062, 0.61, 5.9, 50], "600 K": [0.056, 0.56, 5.5, 48], "900 K": [0.14, 0.53, 5.1, 44]}}, "undoped_seebeck_coefficient_microvolt_per_K": {"600 K": 0, "900 K": -43}, "undoped_seebeck_coefficient_with_scattering_by_density_of_states_microvolt_per_K": {"600 K": -439, "900 K": -339}, "undoped_seebeck_coefficient_by_axis_microvolt_per_K": {"a": {"600 K": 270, "900 K": 108}, "c": {"600 K": -324, "900 K": -231}}, "undoped_conductivity_over_relaxation_time_1e18_per_ohm_m_s": {"600 K": 0.0026, "900 K": 0.086}, "undoped_conductivity_over_relaxation_time_by_axis_1e18_per_ohm_m_s": {"a": {"600 K": 0.0021, "900 K": 0.071}, "c": {"600 K": 0.0036, "900 K": 0.11}}, "undoped_carriers_of_each_sign_per_cm3": {"600 K": 4.4e+16, "900 K": 1.6e+18}, "fermi_level_above_the_conduction_band_bottom_eV": {"300 K": [-0.09, -0.03, 0.05, 0.22], "600 K": [-0.25, -0.13, 0.0, 0.21], "900 K": [-0.37, -0.25, -0.06, 0.19]}, "conductivity_mass_in_electron_masses": {"300 K": [0.91, 0.91, 0.91, 0.9], "600 K": [0.91, 0.91, 0.91, 0.92], "900 K": [0.92, 0.92, 0.93, 0.95]}, "seebeck_mass_in_electron_masses": {"300 K": [1.5, 1.5, 1.6, 1.8], "600 K": [1.7, 1.7, 1.7, 1.8], "900 K": [1.7, 1.7, 1.8, 1.8]}, "highest_power_factor_over_relaxation_time_1e10_W_per_m_K2_s": {"300 K": 10, "600 K": 32, "900 K": 56}, "doping_at_that_power_factor_per_cm3": {"300 K": 3e+20, "600 K": 7e+20, "900 K": 1e+21}, "seebeck_coefficient_at_that_power_factor_microvolt_per_K": {"300 K": -111, "600 K": -120, "900 K": -138}, "gap_of_these_bands_eV": 0.88}, "structure": {"cell": {"a": 5.94, "c": 11.722}, "sites": [["Hf", "2a", 0, 0, 0], ["Ti", "4d", 0, 0.5, 0.25], ["Ni", "8i", 0.2403, 0.2403, 0.1323], ["Sb", "4c", 0, 0.5, 0], ["Sb", "4e", 0, 0, 0.263]], "relaxed_in": "r²SCAN", "starting_structure": "a calculated one from the Open Quantum Materials Database"}, "ground_state": {"method": "r²SCAN", "program": "dft", "energy_above_hull_meV_per_atom": 6, "magnetic_order": "none"}, "notes_on_the_results": {"notes": ["The bands are r²SCAN's, corrected by a fit to HSE06's own levels at 47 k-points. Near the edges the fit misses a point that is left out of it by about 10 meV, on average.", "The bands have a gap of 0.88 eV, against a gap of 0.77 eV in r²SCAN with spin–orbit coupling. HSE06 was made self-consistent on a thin k-mesh, which can widen a narrow gap by about 0.05 eV.", "Within 0.3 eV of their bottom, the conduction bands have minima at the zone-boundary point k = (0, 0, 1) (one valley), at the zone-boundary point k = (0, 0, 1) (one valley, 0.06 eV higher) and at the zone-boundary point k = (0, 0, 1) (one valley, 0.18 eV higher). Here k is in the reciprocal axes of the conventional cell. Near the valence band's top the fit misses one of HSE06's own levels by 51 meV. Valleys with a barrier of under 15 meV between them count as one.", "The undoped crystal's own electrons and holes change the coefficient by 10 μV/K or more up to 10¹⁹ per cm³ at 900 K, and the second set's often at heavier doping and lower temperature too. Those values hang on the gap, and on giving electrons and holes the same relaxation time.", "The undoped values hang on the gap, and the coefficient above all on the assumption that electrons and holes have the same relaxation time. At 600 K they hold only for a perfect crystal, since a real one's defects can outnumber so few carriers. At 300 K the gap is too wide for the sums to give them.", "The highest power factor is sought among the dopings of 10¹⁷ to 10²¹ per cm³ that give the coefficient the carriers' own sign, and leave the Fermi level within 0.5 eV of the gap. At 900 K it is still rising at one of those limits.", "The remaining notes are on the crystal's structure and ground state.", "Without spin–orbit coupling, a narrow gap in r²SCAN of a compound of Sb, Te, Hg or Tl can be too wide as well as too narrow."]}, "run_times": {"this_property": ["r²SCAN+SOC single point with band energies, 8 runs (11 atoms, 5×5×5 k-mesh): from 24 s (bands at 5 k-points) to 79 s (bands at 62 k-points) on 16 vCPUs (Intel Xeon), summing to 7.5 min.", "Gaussian-process model of a hybrid's correction to the bands, 4 runs: 2 to 4 s each on 4 vCPUs (AMD EPYC), summing to 11 s.", "HSE06+SOC single point with band energies, 4 runs (11 atoms, 16 k-points, light settings): from 1.8 min (bands at 9 k-points) to 11 min (bands at 12 k-points) on 16 vCPUs, summing to 25 min.", "BoltzTraP2, band interpolation and Boltzmann transport (11 atoms, 22 bands, 336 irreducible k-points): 8 s on 4 vCPUs (AMD EPYC).", "BoltzTraP2, band interpolation and search for valleys (11 atoms, 22 bands, 336 irreducible k-points): 3 s on 4 vCPUs (AMD EPYC).", "Together these used 8.8 vCPU-hours."]}}